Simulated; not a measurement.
{"formula": "Fr2LiTlCl6", "space_group": "Fm-3m", "property": "relaxed structure and formation energy", "method": {"name": "r²SCAN+rVV10", "program": "dft", "known_error": "On compounds with a large volume per atom in our tests, it missed measured formation enthalpies by 0.06 eV per atom and volumes by 1.7% on average."}, "notes": ["A learned potential took the relaxation's first steps, and DFT finished it. No distortion of lower symmetry was looked for, except any that an order of spins or orbitals brings, so the crystal may be unstable against one.", "The values with spin–orbit coupling rest on a further run, with no atom moved. All the others leave it out.", "The hull is built from a list of measured and predicted phases of these elements, in the same method. Most of those were relaxed by a learned potential and then loosely by DFT, which in a few left the potential's cell as it was.", "The formation energy is relative to bcc Fr (a calculated form, as the solid has never been made), bcc Li, hcp Tl and Cl₂ molecules.", "Our list of phases has no other structure of this formula, so none was compared.", "Nearly all the compounds of Fr from which the hull is built are copies of like elements' compounds, so a missing competing phase is likelier than usual.", "Francium has no stable isotope, so this crystal is radioactive.", "The gap of a halide in r²SCAN+rVV10 is typically 25 to 35% too narrow, by our tests."], "structure": {"cell": {"a": 10.416}, "sites": [["Fr", "8c", 0.25, 0.25, 0.25], ["Li", "4a", 0, 0, 0], ["Tl", "4b", 0.5, 0.5, 0.5], ["Cl", "24e", 0.2499, 0, 0]], "relaxed_in": "r²SCAN+rVV10", "before_relaxation": {"source": "a guess, made by putting other elements into another crystal's structure, with its cell estimated from like compounds, by learned potentials and a fit to DFT's volumes", "space_group": "Fm-3m", "cell": {"a": 10.541}, "sites": [["Fr", "8c", 0.25, 0.25, 0.25], ["Li", "4a", 0, 0, 0], ["Tl", "4b", 0.5, 0.5, 0.5], ["Cl", "24e", 0.2498, 0, 0]]}}, "values": {"formation_energy_eV_per_atom": -1.795, "energy_above_hull_meV_per_atom": 0, "band_gap_eV": 2.03, "gap_is_direct": true, "least_direct_gap_eV": 2.03, "density_g_per_cm3": 5.11, "volume_Å3_per_atom": 28.25, "magnetic_order": "none", "formation_energy_with_spin_orbit_eV_per_atom": -1.785, "band_gap_with_spin_orbit_eV": 2.02, "least_direct_gap_with_spin_orbit_eV": 2.02, "dimensions_of_bonding": 3, "is_polar": false, "nearest_neighbours_Å": {"Li–Cl": 2.6, "Tl–Cl": 2.6, "Fr–Cl": 3.68}, "neighbours": {"Fr": "12 Cl at 3.68 Å [FrCl₁₂ cuboctahedron]", "Li": "6 Cl at 2.60 Å [LiCl₆ octahedron]", "Tl": "6 Cl at 2.60 Å [TlCl₆ octahedron]", "Cl": "1 Li at 2.60 Å, 1 Tl at 2.60 Å and 4 Fr at 3.68 Å"}, "lowest_mixture_of_other_formulas": [{"formula": "Fr2TlCl5", "space_group": "Pnma", "share_of_atoms": 0.8, "formation_energy_eV_per_atom": -1.708, "structure_is_by_analogy": true}, {"formula": "LiCl", "space_group": "Fm-3m", "share_of_atoms": 0.2, "formation_energy_eV_per_atom": -2.126, "structure_is_from": "the Materials Project"}], "energy_above_that_mixture_meV_per_atom": -3}, "notes_on_the_results": {"notes": ["Through its 6 Cl, Li shares corners with 6 Tl. Through its 6 Cl, Tl shares corners with 6 Li. That count leaves out Fr.", "The relaxed crystal is itself among the listed phases, one built by analogy with a form of Cs₂LiTlCl₆.", "No moments survive from a start with parallel spins.", "The band gap is direct, at Γ."]}, "run_times": {"relaxation_and_ground_state": ["The learned potential PET-MAD, first guess at the structure, which DFT may not use (10 atoms): 7 s on 4 vCPUs (AMD EPYC).", "r²SCAN+rVV10 single point, 3 runs (10 atoms): from 15 s (3×3×3 k-mesh) to 40 s (3×3×3 k-mesh, spin-polarised) on 4 vCPUs (Intel Xeon), summing to 76 s.", "r²SCAN+rVV10 relaxation (10 atoms, 3×3×3 k-mesh, 4 steps): 56 s on 4 vCPUs (Intel Xeon).", "r²SCAN+rVV10 single point with band energies, 2 runs (10 atoms, 3×3×3 k-mesh): 18 s (bands at 2 k-points) and 20 s (bands at 20 k-points) on 4 vCPUs (Intel Xeon).", "r²SCAN+rVV10+SOC single point with band energies (10 atoms, 3×3×3 k-mesh, bands at 7 k-points): 24 s on 16 vCPUs (Intel Xeon).", "Together these used 18 vCPU-minutes."]}}